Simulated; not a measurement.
{"formula": "Bi3CmO6", "space_group": "R3", "property": "band gap", "method": {"name": "HSE06, without phonons or spin–orbit coupling, but for the values that name the coupling", "program": "dft", "known_error": "We have no test on such magnets, and in our tests on four magnetic dioxides of actinides HSE06 missed the measured gap by 0.3 eV on average."}, "notes": ["The least direct gap is taken within one spin.", "HSE06's band edges were sought on its k-mesh, at points where the ground state's bands lie at or near their edges, and where its own levels pointed to a narrower gap. So a place that symmetry doesn't fix is usually taken from those bands, and is only rough.", "That is with the moments along c, and is only an estimate, since a magnet's band edges may be other states in the two methods.", "Coordinates of k are in the reciprocal axes of the conventional cell.", "The remaining notes are on the crystal's structure and ground state.", "Nearly all the compounds of Cm from which the hull is built are copies of like elements' compounds, so a missing competing phase is likelier than usual.", "r²SCAN can choose the wrong magnetic order, or give one to a crystal that really has none."], "caution": "The crystal's structure or ground state is in some doubt; see the notes after the results.", "structure": {"cell": {"a": 6.275, "c": 14.267}, "sites": [["Bi", "3a", 0, 0, 0], ["Bi", "3a", 0, 0, 0.2253], ["Bi", "3a", 0, 0, 0.5026], ["Cm", "3a", 0, 0, 0.7306], ["O", "9b", 0.0042, 0.7428, 0.6048], ["O", "9b", 0.096, 0.3936, 0.7787]], "relaxed_in": "r²SCAN", "starting_structure": "a guess, made by putting other elements into another crystal's structure, with its cell estimated from like compounds, by learned potentials and a fit to DFT's volumes"}, "values": {"band_gap_eV": 3.32, "gap_type": "indirect", "valence_top_at": "Γ", "conduction_bottom_at": "near k = (0.72, −0.4, 0.16)", "least_direct_gap_eV": 3.49, "least_direct_gap_at": "zone-boundary point k = (0, 0, 1.5)", "band_gap_with_spin_orbit_eV": 2.71}, "ground_state": {"method": "r²SCAN", "program": "dft", "energy_above_hull_meV_per_atom": 50, "band_gap_eV": 2.63, "band_gap_with_spin_orbit_eV": 2.02, "magnetic_order": "ferromagnetic", "kind_of_order_is_decided_in_this_method": false}, "notes_on_the_results": {"notes": ["Both edges belong to the majority spin.", "The gap with spin–orbit coupling is HSE06's, less the 0.61 eV that the coupling takes from the gap in r²SCAN on this structure.", "The remaining notes are on the crystal's structure and ground state.", "The magnetic order is undecided, since the lowest states are too close to rank with confidence.", "The gap depends on the order: in r²SCAN and on the same k-points, another state, with opposed spins and no net moment, has a gap that is 0.05 eV wider."]}, "run_times": {"this_property": ["HSE06 single point with band energies (10 atoms, 50 k-points, bands at 6 k-points, spin-polarised): 4.2 min on 16 vCPUs (Intel Xeon)."]}}